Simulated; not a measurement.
{"formula": "LuAu2", "space_group": "I4/mmm", "property": "shifts of the vibrations at Γ with pressure", "method": {"name": "harmonic modes at Γ, from force constants by perturbation theory in r²SCAN, in cells with 2% less and more volume, with the shape and atoms relaxed", "program": "The DFT code, with our own scripts for the modes and their slopes", "known_error": "In our only test on a metal, Sb, the slope was nearly twice the measured one, while in 14 insulators without moments, half of 62 measured slopes, all under 10 cm⁻¹ per GPa, were met within 0.4."}, "notes": ["A Grüneisen parameter is −d ln ν/d ln V, and a slope is that times the frequency over the bulk modulus, both at zero pressure and 0 K.", "In our tests, two codes' Grüneisen parameters differed by up to 0.15 for lines above 170 cm⁻¹, and mostly by up to 0.4 for those from 90 to 150, and none under 90 was compared. For a line near 90 cm⁻¹ that pressure softens fast, they were −5.9 and −4.4.", "In our tests on 20 non-magnetic metals in r²SCAN, 1.5 times the k-points along each axis changed the highest line's Grüneisen parameter by 3% or less in 18, and by 10 and 14% in the other two.", "The k-points can move a metal's low modes far: in our tests a denser mesh raised one by half in one metal, and made a large imaginary one real in another.", "The values leave out spin–orbit coupling."], "caution": "Some of these results are doubtful; see the notes after them.", "values": {"highest_mode_slope_cm-1_per_GPa": 2.4, "highest_mode_gruneisen_parameter": 2.2, "least_gruneisen_parameter_of_modes_from_50_cm-1": 1.9, "modes": [{"frequency_cm-1": 82, "symmetry": "Eg", "allowed_in": "Raman", "gruneisen_parameter": 3.6, "slope_cm-1_per_GPa": 2.5, "kinetic_energy_and_motion": "Au 100%"}, {"frequency_cm-1": 112, "symmetry": "Eu", "allowed_in": "infrared", "gruneisen_parameter": 2.3, "slope_cm-1_per_GPa": 2.2, "kinetic_energy_and_motion": "Lu 69%, Au 31%"}, {"frequency_cm-1": 119, "symmetry": "A1g", "allowed_in": "Raman", "gruneisen_parameter": 1.9, "slope_cm-1_per_GPa": 1.9, "kinetic_energy_and_motion": "Au 100%"}, {"frequency_cm-1": 129, "symmetry": "A2u", "allowed_in": "infrared", "gruneisen_parameter": 2.2, "slope_cm-1_per_GPa": 2.4, "kinetic_energy_and_motion": "Lu 69%, Au 31%"}], "bulk_modulus_GPa": 119, "percent_change_of_axes_for_1_percent_of_volume": {"a": 0.39, "c": 0.22}}, "structure": {"cell": {"a": 3.652, "c": 8.906}, "sites": [["Lu", "2a", 0, 0, 0], ["Au", "4e", 0, 0, 0.3356]], "relaxed_in": "r²SCAN", "starting_structure": "a calculated one from the Materials Project"}, "ground_state": {"method": "r²SCAN", "program": "dft", "energy_above_hull_meV_per_atom": 0, "magnetic_order": "none"}, "notes_on_the_results": {"notes": ["If it's really a metal, free electrons largely hide the infrared lines.", "A separate calculation of its harmonic spectrum, by frozen waves, found no imaginary mode at its own wavevectors."]}, "run_times": {"this_property": ["r²SCAN relaxation in a fixed cell, 5 runs (3 atoms, 3,888 k-points): from 6 s (3 steps) to 12 s (1 step) on 16 vCPUs, summing to 50 s.", "r²SCAN DFPT Γ-point phonons with their ground state, 3 runs (3 atoms, 3,888 k-points): 1.9 to 4.4 min each on 16 vCPUs, summing to 10 min.", "Together these used 2.9 vCPU-hours."]}}